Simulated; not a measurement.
{"formula": "ScAu2In", "space_group": "P4/mmm", "property": "orbital make-up of the electronic states", "method": {"name": "r²SCAN, with Löwdin's projections of the states", "program": "our DFT code", "known_error": "In our tests on 61 crystals, our DFT code and VASP agreed within 0.05 eV on a centre and 1 point on a share nine times in ten, but another choice of orbitals often changes a share by 10 to 60% of itself, and typically moves a centre by 0.1 eV, or by 0.3 for an early metal's d and 0.7 for a metal's p."}, "notes": ["Our DFT code projects the states on free atoms' orbitals, made orthogonal by Löwdin's method, and our own script averages over energy, so counts and shares are approximate.", "A shell's centre is the mean energy of the middle 80% of its filled states, over all its element's atoms, and its marks are the means around their 10% and 90% points. Its count includes its share of the bonds, so a formally empty shell has one too.", "Energies are from the Fermi level, and states are counted down to −12 eV, or −17 for Sc 3d, In 5s and In 5p. A shell may have gaps between its marks, so its centre is a mean and needn't be a level. Weight in a distant band can pull a mark far out, and the centre too.", "Densities of states are of both spins, and are converged to about 5%, except beside narrow peaks and in dips. Those at the Fermi level are averaged over about 0.1 eV, so beside a steep edge they take in its tail.", "The rest of the states lies in shells that aren't named, such as most elements' outer s, or in no orbital, as between the atoms. Most metals' empty p shells aren't projected on, so their neighbours' counts and shares take in part of that weight.", "The d shell of Sc is wide enough to take in part of the neighbours' states, so its weight in the filled states and at the Fermi level can be too high.", "These states are calculated without spin–orbit coupling, which would split Au 5d and In 5p."], "caution": "The crystal's structure or ground state is in some doubt; see the notes after the results.", "structure": {"cell": {"a": 3.481, "c": 6.517}, "sites": [["Sc", "1a", 0, 0, 0], ["Au", "2h", 0.5, 0.5, 0.2279], ["In", "1b", 0, 0, 0.5]], "relaxed_in": "r²SCAN", "starting_structure": "a calculated one from the Open Quantum Materials Database"}, "values": {"filled_shells": {"Sc 3d": {"electrons_per_atom": 1.9, "centre_eV": -2.84, "lower_mark_eV": -6.0, "upper_mark_eV": -0.3}, "Au 5d": {"electrons_per_atom": 9.6, "centre_eV": -5.17, "lower_mark_eV": -6.1, "upper_mark_eV": -3.9}, "In 5s": {"electrons_per_atom": 1.4, "centre_eV": -5.5, "lower_mark_eV": -8.9, "upper_mark_eV": -1.2}, "In 5p": {"electrons_per_atom": 2.3, "centre_eV": -3.67, "lower_mark_eV": -7.5, "upper_mark_eV": -0.6}}, "states_at_the_fermi_level_per_eV_per_atom": 0.38, "mean_states_per_eV_per_atom_in_ranges_from_the_fermi_level": {"−1.5 to 0 eV": 0.37, "−0.3 to 0 eV": 0.35, "0 to 0.3 eV": 0.4, "0 to 1.5 eV": 0.66}, "shares_at_the_fermi_level_percent": {"Sc 3d": 39, "In 5p": 22, "In 5s": 9, "Au 5d": 8, "the rest": 22}, "states_at_the_fermi_level_per_eV_per_atom_of_its_element": {"Sc 3d": 0.58, "Au 5d": 0.061, "In 5s": 0.14, "In 5p": 0.33}}, "ground_state": {"method": "r²SCAN", "program": "our DFT code", "energy_above_hull_meV_per_atom": 85, "magnetic_order": "none"}, "notes_on_the_results": {"notes": ["Within 1.5 eV of the Fermi level the density of states, per eV and atom and averaged over about 0.1 eV, is highest (1.12) at +0.95 eV. It stays above half of that from +0.73 to +1.43 eV. Within 1.5 eV of the Fermi level it is lowest (0.33) at −1.40 eV.", "The remaining notes are on the crystal's structure and ground state.", "Another structure of this formula, a measured one (COD 1510427) in space group Fm-3m, lies 67 meV per atom below the crystal."]}, "run_times": {"this_property": ["Our DFT code, r²SCAN single point with density of states (4 atoms, 600 k-points, 3,610-point k-mesh for the density of states): 30 s on 4 vCPUs (Intel Xeon)."]}}